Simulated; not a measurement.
{"formula": "Ba2PdPt4Sn3", "space_group": "P-4m2", "property": "optical response and colour of a metal", "method": {"name": "r²SCAN", "program": "dft", "known_error": "In our tests on 21 metals, its reflectance near 633 nm missed the measured one by 4 percentage points in the median, but by 19 to 28 in copper, TiN and AuAl₂, and in an earlier test by 38 in VN."}, "notes": ["The spectrum is that of independent particles, without local fields or spin–orbit coupling. The free electrons' damping isn't calculated, but taken as 0.1 eV. The transitions between bands are smeared by 0.1 eV, and their lifetimes, which would smooth peaks and dips, are left out.", "A reflectance is a flat surface's at normal incidence, and the colour is that of its mirror reflection in daylight. They and ε are means over polarisations. The film is free-standing and has that mean ε, and the sunlight is AM1.5G. The sphere is far smaller than the wavelength, and a value for a range is a mean over photon energy. The dip is the lowest clear local minimum from 390 to 750 nm, and its place is only rough.", "The lowest plasmon is taken as the first energy at which ε₁ rises through zero with an ε₂ under 2, or under 5 if that zero is sharp. The strongest peak of energy loss can lie far higher. Over 8 eV ε₁ often grazes zero, so the plasmon can be many eV wide, and another zero could have counted. Its energy hasn't been tested against measurement."], "values": {"unscreened_plasma_energy_of_free_electrons_eV": 4.15, "least_unscreened_plasma_energy_over_polarisations_eV": 2.65, "polarisation_of_plasmon_and_onset": "across c", "lowest_plasmon_eV": 11.56, "interband_onset_eV": null, "reflectance_percent": {"450 nm": 42, "550 nm": 56, "633 nm": 52, "650 nm": 51}, "permittivity_at_633_nm": {"ε1": -2.2, "ε2": 15}, "dip_in_reflectance": {"wavelength_nm": 670, "reflectance_percent": 50}, "interband_ε2": {"0.5 eV": 73, "0.75 eV": 33, "1 eV": 29, "1.25 eV": 20, "1.5 eV": 14, "2 eV": 15, "3 eV": 7.1, "5 eV": 6.0}, "plasmonic_quality_−ε1/ε2_at_633_nm": 0.14, "colour_CIELAB": {"L*": 79, "a*": -5, "b*": 12, "C*": 13}, "sunlight_absorbed_by_an_opaque_piece_percent": 41, "daylight_through_a_10_nm_film_percent": 34, "width_of_hyperbolic_range_eV": 0.0, "absorption_of_a_small_sphere_in_water_um2_per_um3": {"400 to 700 nm": 26, "700 to 1350 nm": 7.5}, "mean_interband_ε2_from_800_to_2500_nm": 30}, "structure": {"cell": {"a": 4.636, "c": 10.937}, "sites": [["Ba", "2g", 0, 0.5, 0.2428], ["Pd", "1a", 0, 0, 0], ["Pt", "1c", 0.5, 0.5, 0.5], ["Pt", "1d", 0, 0, 0.5], ["Pt", "2g", 0, 0.5, 0.8667], ["Sn", "1b", 0.5, 0.5, 0], ["Sn", "2g", 0, 0.5, 0.6227]], "relaxed_in": "r²SCAN", "starting_structure": "a calculated one from the Alexandria database"}, "ground_state": {"method": "r²SCAN", "program": "dft", "energy_above_hull_meV_per_atom": 71, "magnetic_order": "none"}, "notes_on_the_results": {"notes": ["The free electrons' plasma energy is 4.15 eV (4.7 across c and 2.7 along c). The plasmon is given for light polarised across c, where the crystal conducts best. That polarisation's ε₁ first rises through zero at 4.13 eV, but with an ε₂ of 5.6 that is too damped to count as a plasmon. The lowest zero that is sharp, or has little loss, is the plasmon at 11.56 eV.", "For light polarised across c, the ε₂ of the transitions between bands is already over 1 at 0.3 eV, the lowest energy that is looked at, so no onset is given. A clear window, in which it stays under 1 just above the plasmon, is looked for only where the plasmon lies under 5 eV.", "At 633 nm, depending on the polarisation, it reflects 50% across c and 57% along c, a contrast of 7 points.", "The absorption of a small sphere of it in water has no strong, clear peak between 0.5 and 5 eV, but rises to 58 μm² per μm³ by 5 eV. The sphere's plasmon needs ε₁ near −3.5 and a small ε₂.", "From 5.89 eV to 7.06 eV, ε₁ is negative for one polarisation and positive for another, and that is the widest of several such stretches. But to count as hyperbolic it has to be larger in size than ε₂ in both, and no such range is 0.05 eV wide. Within that stretch it comes nearest at 6.24 eV, where ε is 0.50 + 4.7i across c and −0.76 + 4.8i along c."]}, "run_times": {"this_property": ["r²SCAN single point with independent-particle optics (10 atoms, 256 k-points, 128-point k-mesh for the optics, 182 bands, k·p interpolation between the k-points): 79 s on 4 vCPUs (AMD EPYC)."]}}